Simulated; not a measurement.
{"film": "amorphous SrTiO₃", "guest": "Rh", "charge": "+1", "method": "Plane-wave PAW DFT in our DFT code, at Γ, in fixed periodic cells with one added atom of the guest. Many starts were proposed by a learned potential, and r²SCAN found every structure here, with a cutoff of 330 eV, coarse grids and a held total spin. Energies are single points at those structures, with a free spin and the program's search for lower electronic states, in r²SCAN, r²SCAN+rVV10 and PBEsol at 570 eV, and in HSE06 and DD-PBE0 at 510 eV. (The cutoffs are smooth, and the program's warnings quote their upper ends, 10% higher.) Another method may prefer another site, spin or path than r²SCAN's. DD-PBE0 is PBE0 with 1/ε∞ of exact exchange, here 0.26. A full shell with a wide gap was tested for a magnetic state only in r²SCAN. There is no spin–orbit coupling, and no thermal or zero-point term. A cell's highest filled and lowest empty Kohn–Sham levels are given where they lie at the guest, shifted for its images, which can put them outside the gap.", "cells": "The film is modelled by 6 periodic cells, with no surface, which were chosen from 8 for a low energy and a wide gap. First the learned potential PET-MAD-S 1.6 quenched them from the melt at a median rate of about 60 K/ps, with springs to keep hot anions from pairing. r²SCAN, in an earlier build of our DFT code, then aged each by keeping whichever of over 100 local disturbances lowered it, and r²SCAN+rVV10 relaxed it to zero stress. This record uses 2 of them.", "check_against_measurements": "This film and charge haven't been checked. In the method's main check, which it missed, singly charged ions' barriers in SiO₂ and As₂Se₃ were about a quarter too low. Six looser comparisons were from 56% too low to 31% too high, and four disputed or doubtful measurements were missed by factors of 2 to 9.", "known_errors": "Cells' barriers scatter by a median 21% of their mean. A missed chain leaves a barrier too high, and a missed site too low. Searched twice as hard from another seed, 11 barriers under 2.8 eV moved by a mean of 7% (37% at worst). Higher ones are usually too high: 11 moved by a mean of 12% (39% at worst), mostly downwards. The RPA, at r²SCAN's structures, differed from 113 full shells' barriers by a mean of 4%, and VASP's r²SCAN from 14 barriers by 1%. In cells four times as large, 9 barriers at charge +1 moved by a mean of 1.4%, and 3 other saddles weren't found again. Real films have rarer and deeper traps, and other defects, than a few small cells do.", "film_alone": {"atoms_in_a_cell": {"O": 63, "Sr": 21, "Ti": 21}, "density_g_per_cm3": 4.22, "r²SCAN_permittivity_at_Γ_as_a_median_of_three_cells": {"static": 15.32, "optical": 3.8}, "gap_at_Γ_eV": {"r²SCAN": 3.57, "r²SCAN+rVV10": 3.56, "PBEsol": 3.17, "HSE06": 4.8, "DD-PBE0": 5.67}}, "definitions": "A cell's barrier is the highest top on the lowest chain of hops found that takes the guest from its lowest site to a site at least 10 Å away, and counts from the lowest site. The search, in r²SCAN, pulled the guest from the low sites in many directions, ran elastic bands between some of them, converged the saddles that mattered, and relaxed to both sides of each. The other methods were run only at the first site and r²SCAN's one or two highest tops, so they can miss their own highest. It's that atom's own barrier, with no field and no other defect. The charge is the whole cell's, and the barrier has no correction for its images. The film's strain energy is that of its atoms as they stand, with the guest taken away, over the untouched film. Its lasting change compares the last site with the first, each emptied and relaxed. Two of the film's atoms count as bonded up to 0.33 Å over their covalent radii's sum, unless both are Si, Ge, B or P and they share two or more N, O or C neighbours. A bond is listed as broken or made only if their distance also changes by over 0.5 Å, and a metal's contacts with metals, Si or Ge aren't listed.", "this_charge's_mean_energy_over_the_stablest_at_mid-gap_eV": {"r²SCAN": 0.0, "HSE06": 0.01}, "mean_barrier_eV": {"r²SCAN": 2.56, "r²SCAN+rVV10": 2.56, "PBEsol": 2.66, "HSE06": 2.56, "DD-PBE0": 2.56}, "methods_spread_percent_of_r²SCAN's": 4, "methods_agree_on_the_cells'_order": true, "rates": {"about": "log₁₀ of the rate a second of such a move, from each method's mean barrier, with an assumed prefactor of 10¹³ a second, no field, and the film and the charge unchanged. An error of 0.2 eV is 1.5 powers of ten at 400 °C.", "100 °C": {"r²SCAN": -21.6, "r²SCAN+rVV10": -21.6, "PBEsol": -22.9, "HSE06": -21.6, "DD-PBE0": -21.6, "r²SCAN's_slowest_and_fastest_cells": [-22.0, -21.1]}, "400 °C": {"r²SCAN": -6.2, "r²SCAN+rVV10": -6.2, "PBEsol": -6.9, "HSE06": -6.2, "DD-PBE0": -6.2, "r²SCAN's_slowest_and_fastest_cells": [-6.4, -5.9]}}, "by_cell": {"cell 1": {"search": "12 paths that a learned potential proposed, 285 pulls and 23 bands met 186 sites and 49 converged saddles, in 15,452 force calls, of which the last 3,917 gained little or nothing.", "barrier_eV": {"r²SCAN": 2.59, "r²SCAN+rVV10": 2.59, "PBEsol": 2.79, "HSE06": 2.64, "DD-PBE0": 2.64}, "r²SCAN": {"lowest_site": {"film's_bonds_changed": {"broken": {"Sr–O": 2}}, "neighbours_Å": "O 2.07, O 2.08, O 2.09, O 2.15, Sr 2.82, Sr 3.20", "guest's_Bader_charge_e": 0.43, "cell's_moment_μB": 0, "highest_filled_level": {"over_the_film's_valence_edge_eV": 1.35, "share_on_the_guest": 0.73}, "film's_strain_energy_eV": 1.31, "atoms_within_3.6_Å_of_the_guest_xyz": "O 1.85 -0.39 0.83; O -0.20 1.23 1.67; O 0.49 -1.04 -1.74; O -1.74 0.84 -0.95; Ti -1.00 -0.10 -2.35; Ti 1.14 0.00 2.48; Sr 0.09 2.81 -0.12; Sr -1.38 -2.31 1.74; O 1.73 2.21 -1.76; Ti -1.87 0.72 2.68; O -0.49 -0.60 3.32; Sr 2.52 -2.30 -0.53; O 0.88 -3.19 1.19"}, "highest_top": {"distance_from_the_lowest_site_Å": 3.0, "film's_bonds_changed_since_then": {"broken": {"Sr–O": 1}, "made": {"Sr–O": 2}}, "neighbours_Å": "O 1.98, O 2.08, O 2.10, Ti 2.42, Sr 2.83", "guest's_Bader_charge_e": 0.47, "cell's_moment_μB": 0.0, "guest's_Hirshfeld_moment_μB": 0.01, "highest_filled_level": {"over_the_film's_valence_edge_eV": 0.99, "share_on_the_guest": 0.62}, "lowest_empty_level": {"over_the_film's_valence_edge_eV": 2.3, "share_on_the_guest": 0.6}, "film's_strain_energy_eV": 1.72, "atoms_within_3.6_Å_of_the_guest_xyz": "O -0.97 -0.53 1.64; O -0.01 0.65 -1.97; O 1.98 0.66 -0.28; Ti 0.90 2.01 -1.00; Sr 1.70 -1.36 -1.81; Sr -1.85 1.98 1.39; O 1.68 -2.54 0.43; O -0.51 -2.85 -1.10; Sr -1.95 -0.89 -2.24; O 0.09 3.11 0.15; O -3.09 0.56 -0.52; Ti -2.06 -1.95 1.81; Sr 0.60 -0.49 3.47"}, "hops": [{"top_eV": 1.84, "neighbours_at_the_top_Å": "O 2.02, O 2.08, O 2.36, O 2.53, Sr 2.94", "next_site_eV": 0.92, "neighbours_there_Å": "O 2.02, O 2.06, O 2.06, O 2.14, Sr 2.71", "guest_moves_Å": 2.2, "film's_largest_move_Å": 0.6, "lesser_sites_passed": 1}, {"top_eV": 2.21, "neighbours_at_the_top_Å": "O 2.01, O 2.02, O 2.35, O 2.45, Sr 3.03, Sr 3.14", "next_site_eV": 1.23, "neighbours_there_Å": "O 2.01, O 2.13, O 2.17, O 2.20, Ti 2.48", "guest_moves_Å": 1.7, "film's_largest_move_Å": 0.8}, {"top_eV": 2.59, "neighbours_at_the_top_Å": "O 1.98, O 2.08, O 2.10, Ti 2.42, Sr 2.83", "next_site_eV": 0.91, "neighbours_there_Å": "O 2.02, O 2.03, O 2.12, O 2.15, Ti 2.52, Sr 2.89, Sr 2.94", "guest_moves_Å": 3.2, "film's_largest_move_Å": 0.8, "lesser_sites_passed": 4}, {"top_eV": 2.27, "neighbours_at_the_top_Å": "O 2.02, O 2.16, O 2.16, Sr 3.10", "next_site_eV": 0.94, "neighbours_there_Å": "O 2.07, O 2.07, O 2.15, O 2.21, Sr 2.78", "guest_moves_Å": 3.6, "film's_largest_move_Å": 1.4, "lesser_sites_passed": 4}, {"top_eV": 2.42, "neighbours_at_the_top_Å": "O 2.00, O 2.11, O 2.64, O 2.67, Sr 2.75, Sr 2.89", "next_site_eV": 1.57, "neighbours_there_Å": "O 2.04, O 2.14, O 2.17, O 2.21, Sr 2.86", "guest_moves_Å": 2.9, "film's_largest_move_Å": 1.2}, {"top_eV": 1.95, "neighbours_at_the_top_Å": "O 1.98, O 2.05, O 2.05, Sr 2.93", "next_site_eV": 0.69, "neighbours_there_Å": "O 2.00, O 2.07, O 2.12, O 2.14, Ti 2.66", "guest_moves_Å": 1.3, "film's_largest_move_Å": 1.2}], "film's_bonds_changed_at_the_end": {"broken": {"Sr–O": 1}, "made": {"Sr–O": 1}}, "lasting_change_in_the_film_eV": 0.0}}, "cell 2": {"search": "15 paths that a learned potential proposed, 398 pulls and 26 bands met 184 sites and 64 converged saddles, in 16,507 force calls, of which the last 4,047 gained little or nothing.", "barrier_eV": {"r²SCAN": 2.52, "r²SCAN+rVV10": 2.52, "PBEsol": 2.53, "HSE06": 2.48, "DD-PBE0": 2.48}, "r²SCAN": {"lowest_site": {"film's_bonds_changed": {"broken": {"Sr–O": 3, "Ti–O": 1}, "made": {"Sr–O": 2}}, "neighbours_Å": "O 1.99, O 2.03, O 2.04, O 2.10, Ti 2.40, Ti 2.53", "guest's_Bader_charge_e": 0.57, "cell's_moment_μB": 0, "highest_filled_level": {"over_the_film's_valence_edge_eV": 1.2, "share_on_the_guest": 0.63}, "lowest_empty_level": {"over_the_film's_valence_edge_eV": 3.22, "share_on_the_guest": 0.24}, "film's_strain_energy_eV": 1.47, "atoms_within_3.6_Å_of_the_guest_xyz": "O 0.69 -1.23 -1.41; O -1.91 -0.62 -0.33; O -0.46 1.51 1.28; O 1.80 -0.06 1.08; Ti 0.34 -0.42 2.34; Ti -2.21 0.69 1.03; O 0.72 1.67 -2.36; Ti 1.09 -0.10 -2.85; O -1.63 -0.44 2.66; Sr -0.33 3.22 -0.46; O -2.80 1.88 -0.38; O 0.56 -2.21 2.66; Sr -1.90 -2.98 -0.59"}, "highest_top": {"distance_from_the_lowest_site_Å": 7.1, "film's_bonds_changed_since_then": {"broken": {"Sr–O": 3}, "made": {"Sr–O": 1, "Ti–O": 1}}, "neighbours_Å": "O 1.98, O 1.99, O 2.10, Sr 2.76", "guest's_Bader_charge_e": 0.53, "cell's_moment_μB": 0.0, "guest's_Hirshfeld_moment_μB": 0.02, "highest_filled_level": {"over_the_film's_valence_edge_eV": 1.03, "share_on_the_guest": 0.66}, "lowest_empty_level": {"over_the_film's_valence_edge_eV": 2.29, "share_on_the_guest": 0.54}, "film's_strain_energy_eV": 1.99, "atoms_within_3.6_Å_of_the_guest_xyz": "O -0.67 1.75 -0.64; O 1.04 -1.69 0.02; O -0.09 -0.32 2.07; Ti -0.61 -2.46 0.47; O -2.21 -1.53 0.44; Sr 2.46 0.55 -1.13; O -1.42 -0.08 -2.56; Sr -2.31 0.64 1.76; Ti -0.80 1.54 -2.66; O 1.08 1.59 -2.83; O 2.25 2.77 -0.25"}, "hops": [{"top_eV": 2.07, "neighbours_at_the_top_Å": "O 1.94, O 1.98, O 2.23, Ti 2.38, O 2.67", "next_site_eV": 1.14, "neighbours_there_Å": "O 2.00, O 2.03, O 2.09, O 2.18, Sr 2.78, Sr 2.89", "guest_moves_Å": 2.2, "film's_largest_move_Å": 1.4, "lesser_sites_passed": 1}, {"top_eV": 1.95, "neighbours_at_the_top_Å": "O 1.98, O 2.06, O 2.11, O 2.59, Sr 2.80, Ti 3.30", "next_site_eV": 0.29, "neighbours_there_Å": "O 2.04, O 2.06, O 2.10, O 2.12, Sr 2.85", "guest_moves_Å": 2.9, "film's_largest_move_Å": 1.4, "lesser_sites_passed": 3}, {"top_eV": 2.3, "top_is": "the highest point of a pull or a band, as no saddle converged", "neighbours_at_the_top_Å": "O 2.01, O 2.06, O 2.18, Sr 2.76, Sr 2.80", "next_site_eV": 1.51, "neighbours_there_Å": "O 2.02, O 2.10, O 2.10, O 2.11, Sr 2.79, Sr 2.90", "guest_moves_Å": 2.7, "film's_largest_move_Å": 1.3, "lesser_sites_passed": 2}, {"top_eV": 2.52, "neighbours_at_the_top_Å": "O 1.98, O 1.99, O 2.10, Sr 2.76", "next_site_eV": 1.32, "neighbours_there_Å": "O 2.02, O 2.02, O 2.10, O 2.13, Sr 3.41", "guest_moves_Å": 2.3, "film's_largest_move_Å": 1.7, "lesser_sites_passed": 1}, {"top_eV": 1.61, "neighbours_at_the_top_Å": "O 2.00, O 2.09, O 2.13, O 2.29, Sr 3.01", "next_site_eV": 1.31, "neighbours_there_Å": "O 2.02, O 2.07, O 2.08, O 2.35, Sr 2.92, Sr 2.98", "guest_moves_Å": 0.9, "film's_largest_move_Å": 1.2}, {"top_eV": 2.14, "neighbours_at_the_top_Å": "O 1.99, O 2.00, O 2.45, O 2.55, Sr 2.96", "next_site_eV": 0.75, "neighbours_there_Å": "O 2.02, O 2.04, O 2.09, O 2.50, Sr 2.95", "guest_moves_Å": 1.4, "film's_largest_move_Å": 0.7}], "film's_bonds_changed_at_the_end": {"broken": {"Sr–O": 2}, "made": {"Sr–O": 3, "Ti–O": 2}}, "lasting_change_in_the_film_eV": 0.0}}}, "run_times": ["further relaxations at one charge, in r²SCAN at the searches' cutoff, in our DFT code, 2 runs (106 atoms): 84 to 112 s each on one H100.", "a stretch of the search for hops, in r²SCAN at the searches' cutoff, in our DFT code, 6 runs (106 atoms): 386 to 758 s each on one H100.", "searches for saddles and their ends with a learned potential, and not DFT, 4 runs (106 atoms): 412 to 613 s each on one shared H100.", "saddles from proposed paths, in r²SCAN at the searches' cutoff, in our DFT code, 2 runs (106 atoms): 252 to 332 s each on one H100.", "bands that could complete a lower chain, in r²SCAN at the searches' cutoff, in our DFT code, 4 runs (106 atoms): 62 to 103 s each on one H100.", "single points in r²SCAN, with the search for lower states, in our DFT code, 6 runs (105 to 106 atoms): 158 to 1,924 s each on 8 vCPUs (AMD EPYC 9755).", "single points in r²SCAN, then r²SCAN+rVV10, then PBEsol, with the search for lower states, in our DFT code, 5 runs (106 atoms): 368 to 1,678 s each on 8 vCPUs (AMD EPYC 9755).", "single points in HSE06, then DD-PBE0, with the search for lower states, in our DFT code, 5 runs (106 atoms): 36 to 90 s each on one H100.", "relaxations of the film with the guest taken out, in r²SCAN at the searches' cutoff, in our DFT code, 2 runs (105 atoms): 271 to 315 s each on 4 vCPUs (AMD EPYC 9755)."]}